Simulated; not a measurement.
{"formula": "Y2IrO6", "space_group": "P2_1/c", "property": "shifts of the vibrations at Γ with pressure", "method": {"name": "harmonic modes at Γ, from force constants by displacements in r²SCAN, in cells with 2% less and more volume, with the shape and atoms relaxed, in the same magnetic order", "program": "The DFT code, with our own scripts for the modes and their slopes", "known_error": "We haven't tested a magnet's slopes against measurement, but in 14 insulators without moments, half of 62 measured slopes, all under 10 cm⁻¹ per GPa, were met within 0.4."}, "notes": ["A Grüneisen parameter is −d ln ν/d ln V, and a slope is that times the frequency over the bulk modulus, both at zero pressure and 0 K.", "In our tests, two codes' Grüneisen parameters differed by up to 0.15 for lines above 170 cm⁻¹, and mostly by up to 0.4 for those from 90 to 150, and none under 90 was compared. For a line near 90 cm⁻¹ that pressure softens fast, they were −5.9 and −4.4.", "Polar modes are taken at their transverse frequencies.", "The cell's angles change too, so the axes' changes needn't add up to the volume's.", "The values leave out spin–orbit coupling.", "The remaining notes are on the crystal's structure and ground state.", "The magnetic orders were compared without spin–orbit coupling, which is strong on Ir, and can change which is lowest.", "r²SCAN can choose the wrong magnetic order, or give one to a crystal that really has none."], "caution": "The crystal's structure or ground state is in some doubt; see the notes after the results.", "structure": {"cell": {"a": 5.304, "b": 5.824, "c": 8.869, "beta": 121.13}, "sites": [["Y", "4e", 0.2963, 0.0884, 0.7573], ["Ir", "2a", 0, 0, 0], ["O", "4e", 0.0809, 0.0678, 0.2321], ["O", "4e", 0.2326, 0.7229, 0.0841], ["O", "4e", 0.3506, 0.1664, 0.0524]], "relaxed_in": "r²SCAN", "starting_structure": "a calculated one from the Alexandria database"}, "values": {"highest_mode_slope_cm-1_per_GPa": 2.1, "highest_mode_gruneisen_parameter": 0.15, "least_gruneisen_parameter_of_modes_from_50_cm-1": null, "modes": [{"frequency_cm-1": 77, "symmetry": "Au", "allowed_in": "infrared", "gruneisen_parameter": null, "slope_cm-1_per_GPa": null, "kinetic_energy_and_motion": "Ir 49%, Y 34%, O 17%; shifts IrO₆ groups"}, {"frequency_cm-1": 92, "symmetry": "Bu", "allowed_in": "infrared", "gruneisen_parameter": 0.0, "slope_cm-1_per_GPa": 0.1, "kinetic_energy_and_motion": "Ir 65%, Y 24%; shifts IrO₆ groups"}, {"frequency_cm-1": 103, "symmetry": "Au", "allowed_in": "infrared", "gruneisen_parameter": 1.1, "slope_cm-1_per_GPa": 2.4, "kinetic_energy_and_motion": "Y 82%"}, {"frequency_cm-1": 103, "symmetry": "Bg", "allowed_in": "Raman", "gruneisen_parameter": null, "slope_cm-1_per_GPa": null, "kinetic_energy_and_motion": "Y 58%, O 42%"}, {"frequency_cm-1": 124, "symmetry": "Ag", "allowed_in": "Raman", "gruneisen_parameter": null, "slope_cm-1_per_GPa": null, "kinetic_energy_and_motion": "Y 69%, O 31%"}, {"frequency_cm-1": 137, "symmetry": "Bg", "allowed_in": "Raman", "gruneisen_parameter": null, "slope_cm-1_per_GPa": null, "kinetic_energy_and_motion": "Y 74%, O 26%"}, {"frequency_cm-1": 139, "symmetry": "Au", "allowed_in": "infrared", "gruneisen_parameter": 0.2, "slope_cm-1_per_GPa": 0.6, "kinetic_energy_and_motion": "Ir 80%, O 19%; shifts IrO₆ groups"}, {"frequency_cm-1": 145, "symmetry": "Ag", "allowed_in": "Raman", "gruneisen_parameter": null, "slope_cm-1_per_GPa": null, "kinetic_energy_and_motion": "Y 85%, O 15%"}, {"frequency_cm-1": 161, "symmetry": "Ag", "allowed_in": "Raman", "gruneisen_parameter": -0.1, "slope_cm-1_per_GPa": -0.5, "kinetic_energy_and_motion": "Y 88%"}, {"frequency_cm-1": 165, "symmetry": "Bu", "allowed_in": "infrared", "gruneisen_parameter": 0.4, "slope_cm-1_per_GPa": 1.5, "kinetic_energy_and_motion": "Y 55%, Ir 37%"}, {"frequency_cm-1": 179, "symmetry": "Bu", "allowed_in": "infrared", "gruneisen_parameter": -1.48, "slope_cm-1_per_GPa": -5.4, "kinetic_energy_and_motion": "Y 59%, Ir 28%"}, {"frequency_cm-1": 186, "symmetry": "Au", "allowed_in": "infrared", "gruneisen_parameter": -0.35, "slope_cm-1_per_GPa": -1.3, "kinetic_energy_and_motion": "Y 58%, Ir 30%"}, {"frequency_cm-1": 188, "symmetry": "Bg", "allowed_in": "Raman", "gruneisen_parameter": -0.63, "slope_cm-1_per_GPa": -2.4, "kinetic_energy_and_motion": "Y 81%, O 19%"}, {"frequency_cm-1": 201, "symmetry": "Bu", "allowed_in": "infrared", "gruneisen_parameter": 0.58, "slope_cm-1_per_GPa": 2.4, "kinetic_energy_and_motion": "Y 66%, O 25%"}, {"frequency_cm-1": 207, "symmetry": "Au", "allowed_in": "infrared", "gruneisen_parameter": 0.83, "slope_cm-1_per_GPa": 3.5, "kinetic_energy_and_motion": "Y 69%, O 16%, Ir 15%"}, {"frequency_cm-1": 224, "symmetry": "Ag", "allowed_in": "Raman", "gruneisen_parameter": 1.68, "slope_cm-1_per_GPa": 7.7, "kinetic_energy_and_motion": "O 58%, Y 42%; turns IrO₆ groups"}, {"frequency_cm-1": 249, "symmetry": "Bg", "allowed_in": "Raman", "gruneisen_parameter": 0.99, "slope_cm-1_per_GPa": 5.1, "kinetic_energy_and_motion": "Y 62%, O 38%"}, {"frequency_cm-1": 273, "symmetry": "Bg", "allowed_in": "Raman", "gruneisen_parameter": -0.39, "slope_cm-1_per_GPa": -2.2, "kinetic_energy_and_motion": "O 93%; turns IrO₆ groups"}, {"frequency_cm-1": 278, "symmetry": "Ag", "allowed_in": "Raman", "gruneisen_parameter": 0.41, "slope_cm-1_per_GPa": 2.4, "kinetic_energy_and_motion": "O 94%; turns IrO₆ groups"}, {"frequency_cm-1": 282, "symmetry": "Au", "allowed_in": "infrared", "gruneisen_parameter": -0.21, "slope_cm-1_per_GPa": -1.2, "kinetic_energy_and_motion": "O 91%; bends IrO₆ groups"}, {"frequency_cm-1": 288, "symmetry": "Au", "allowed_in": "infrared", "gruneisen_parameter": 0.86, "slope_cm-1_per_GPa": 5.1, "kinetic_energy_and_motion": "O 90%; bends IrO₆ groups"}, {"frequency_cm-1": 297, "symmetry": "Ag", "allowed_in": "Raman", "gruneisen_parameter": 1.27, "slope_cm-1_per_GPa": 7.7, "kinetic_energy_and_motion": "O 95%; turns IrO₆ groups"}, {"frequency_cm-1": 311, "symmetry": "Bu", "allowed_in": "infrared", "gruneisen_parameter": -0.97, "slope_cm-1_per_GPa": -6.2, "kinetic_energy_and_motion": "O 91%; bends IrO₆ groups"}, {"frequency_cm-1": 323, "symmetry": "Bg", "allowed_in": "Raman", "gruneisen_parameter": 0.9, "slope_cm-1_per_GPa": 6.0, "kinetic_energy_and_motion": "O 95%; turns IrO₆ groups"}, {"frequency_cm-1": 327, "symmetry": "Bu", "allowed_in": "infrared", "gruneisen_parameter": -0.05, "slope_cm-1_per_GPa": -0.3, "kinetic_energy_and_motion": "O 87%; bends IrO₆ groups"}, {"frequency_cm-1": 337, "symmetry": "Bu", "allowed_in": "infrared", "gruneisen_parameter": 0.52, "slope_cm-1_per_GPa": 3.6, "kinetic_energy_and_motion": "O 84%; bends IrO₆ groups"}, {"frequency_cm-1": 349, "symmetry": "Au", "allowed_in": "infrared", "gruneisen_parameter": 0.16, "slope_cm-1_per_GPa": 1.2, "kinetic_energy_and_motion": "O 92%; bends IrO₆ groups"}, {"frequency_cm-1": 369, "symmetry": "Au", "allowed_in": "infrared", "gruneisen_parameter": 0.46, "slope_cm-1_per_GPa": 3.5, "kinetic_energy_and_motion": "O 82%; bends IrO₆ groups"}, {"frequency_cm-1": 371, "symmetry": "Bu", "allowed_in": "infrared", "gruneisen_parameter": -0.15, "slope_cm-1_per_GPa": -1.1, "kinetic_energy_and_motion": "O 82%; bends IrO₆ groups"}, {"frequency_cm-1": 379, "symmetry": "Ag", "allowed_in": "Raman", "gruneisen_parameter": 0.85, "slope_cm-1_per_GPa": 6.6, "kinetic_energy_and_motion": "O 99%; bends IrO₆ groups"}, {"frequency_cm-1": 397, "symmetry": "Bu", "allowed_in": "infrared", "gruneisen_parameter": 1.39, "slope_cm-1_per_GPa": 11.3, "kinetic_energy_and_motion": "O 88%; bends IrO₆ groups"}, {"frequency_cm-1": 399, "symmetry": "Bg", "allowed_in": "Raman", "gruneisen_parameter": 0.2, "slope_cm-1_per_GPa": 1.6, "kinetic_energy_and_motion": "O 95%; bends IrO₆ groups"}, {"frequency_cm-1": 432, "symmetry": "Ag", "allowed_in": "Raman", "gruneisen_parameter": 0.3, "slope_cm-1_per_GPa": 2.7, "kinetic_energy_and_motion": "O 99%; bends IrO₆ groups"}, {"frequency_cm-1": 434, "symmetry": "Au", "allowed_in": "infrared", "gruneisen_parameter": 0.82, "slope_cm-1_per_GPa": 7.3, "kinetic_energy_and_motion": "O 95%; bends IrO₆ groups"}, {"frequency_cm-1": 440, "symmetry": "Bg", "allowed_in": "Raman", "gruneisen_parameter": 0.73, "slope_cm-1_per_GPa": 6.6, "kinetic_energy_and_motion": "O 96%; bends IrO₆ groups"}, {"frequency_cm-1": 456, "symmetry": "Au", "allowed_in": "infrared", "gruneisen_parameter": -0.21, "slope_cm-1_per_GPa": -2.0, "kinetic_energy_and_motion": "O 93%; bends IrO₆ groups"}, {"frequency_cm-1": 468, "symmetry": "Ag", "allowed_in": "Raman", "gruneisen_parameter": -0.11, "slope_cm-1_per_GPa": -1.1, "kinetic_energy_and_motion": "O 98%; bends IrO₆ groups"}, {"frequency_cm-1": 519, "symmetry": "Bu", "allowed_in": "infrared", "gruneisen_parameter": -0.06, "slope_cm-1_per_GPa": -0.6, "kinetic_energy_and_motion": "O 94%; bends IrO₆ groups"}, {"frequency_cm-1": 527, "symmetry": "Bg", "allowed_in": "Raman", "gruneisen_parameter": -0.09, "slope_cm-1_per_GPa": -1.0, "kinetic_energy_and_motion": "O 99%; bends IrO₆ groups"}, {"frequency_cm-1": 572, "symmetry": "Ag", "allowed_in": "Raman", "gruneisen_parameter": 0.85, "slope_cm-1_per_GPa": 10.0, "kinetic_energy_and_motion": "O 100%; stretches Ir–O antisymmetrically"}, {"frequency_cm-1": 582, "symmetry": "Au", "allowed_in": "infrared", "gruneisen_parameter": 0.96, "slope_cm-1_per_GPa": 11.4, "kinetic_energy_and_motion": "O 92%; stretches Ir–O antisymmetrically"}, {"frequency_cm-1": 587, "symmetry": "Bu", "allowed_in": "infrared", "gruneisen_parameter": 0.31, "slope_cm-1_per_GPa": 3.8, "kinetic_energy_and_motion": "O 95%; stretches Ir–O antisymmetrically"}, {"frequency_cm-1": 598, "symmetry": "Ag", "allowed_in": "Raman", "gruneisen_parameter": 0.3, "slope_cm-1_per_GPa": 3.7, "kinetic_energy_and_motion": "O 100%; stretches Ir–O antisymmetrically"}, {"frequency_cm-1": 599, "symmetry": "Bu", "allowed_in": "infrared", "gruneisen_parameter": 0.55, "slope_cm-1_per_GPa": 6.7, "kinetic_energy_and_motion": "O 91%; stretches Ir–O antisymmetrically"}, {"frequency_cm-1": 612, "symmetry": "Bg", "allowed_in": "Raman", "gruneisen_parameter": 0.37, "slope_cm-1_per_GPa": 4.7, "kinetic_energy_and_motion": "O 99%; stretches Ir–O antisymmetrically"}, {"frequency_cm-1": 618, "symmetry": "Bg", "allowed_in": "Raman", "gruneisen_parameter": 0.79, "slope_cm-1_per_GPa": 10.1, "kinetic_energy_and_motion": "O 100%; stretches Ir–O antisymmetrically"}, {"frequency_cm-1": 619, "symmetry": "Au", "allowed_in": "infrared", "gruneisen_parameter": 0.2, "slope_cm-1_per_GPa": 2.6, "kinetic_energy_and_motion": "O 90%; stretches Ir–O antisymmetrically"}, {"frequency_cm-1": 628, "symmetry": "Bu", "allowed_in": "infrared", "gruneisen_parameter": 0.48, "slope_cm-1_per_GPa": 6.1, "kinetic_energy_and_motion": "O 88%; stretches Ir–O antisymmetrically"}, {"frequency_cm-1": 679, "symmetry": "Au", "allowed_in": "infrared", "gruneisen_parameter": -0.12, "slope_cm-1_per_GPa": -1.7, "kinetic_energy_and_motion": "O 89%; stretches Ir–O antisymmetrically"}, {"frequency_cm-1": 694, "symmetry": "Bg", "allowed_in": "Raman", "gruneisen_parameter": 0.0, "slope_cm-1_per_GPa": 0.0, "kinetic_energy_and_motion": "O 100%; stretches Ir–O symmetrically"}, {"frequency_cm-1": 719, "symmetry": "Ag", "allowed_in": "Raman", "gruneisen_parameter": 0.15, "slope_cm-1_per_GPa": 2.1, "kinetic_energy_and_motion": "O 100%; stretches Ir–O symmetrically"}], "bulk_modulus_GPa": 49, "percent_change_of_axes_for_1_percent_of_volume": {"a": 0.41, "b": -0.3, "c": 0.58}}, "ground_state": {"method": "r²SCAN", "program": "dft", "energy_above_hull_meV_per_atom": 38, "magnetic_order": "antiferromagnetic"}, "notes_on_the_results": {"notes": ["The lines at 77, 103, 124, 137 and 145 cm⁻¹ move too unevenly on the two sides to have a single slope. Squeezing and stretching give Grüneisen parameters of −0.19 and −2.47 at 77 cm⁻¹; 4.99 and 2.65 at 103 cm⁻¹; 2.92 and 1.27 at 124 cm⁻¹; 0.56 and −1.07 at 137 cm⁻¹; 0.19 and −1.28 at 145 cm⁻¹. Any other figure for such a line is the mean of the two sides', and counts as no value.", "A separate calculation of its harmonic spectrum, by frozen waves, found no imaginary mode at its own wavevectors.", "The remaining notes are on the crystal's structure and ground state.", "Without a U, the gap in r²SCAN of a compound with moments on an open d shell can be several times too narrow."]}, "run_times": {"this_property": ["r²SCAN relaxation in a fixed cell, 9 runs (18 atoms, 168 k-points, spin-polarised): from 36 s (3 steps) to 67 s (5 steps) on 16 vCPUs (AMD EPYC), summing to 7.2 min.", "r²SCAN finite-difference Γ-point phonons with their ground state, 3 runs (18 atoms, 168 k-points, spin-polarised): 10 to 21 min each on 16 vCPUs (AMD EPYC), summing to 47 min.", "Together these used 14 vCPU-hours."]}}